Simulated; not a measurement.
{"formula": "Ca3LaRhO6", "space_group": "R-3c", "property": "band gap", "method": {"name": "HSE06, without phonons or spin–orbit coupling, but for the values that name the coupling", "program": "dft"}, "notes": ["If this gap lies between the filled and the empty d levels of Rh, excitations within that shell can absorb light far below it.", "HSE06's band edges were sought on its k-mesh, at points where the ground state's bands lie at or near their edges, and where its own levels pointed to a narrower gap. So a place that symmetry doesn't fix is usually taken from those bands, and is only rough.", "Coordinates of k are in the reciprocal axes of the conventional cell."], "values": {"band_gap_eV": 3.8, "gap_type": "indirect", "valence_top_at": "zone-boundary point k = (0.5, 0.5, 0)", "conduction_bottom_at": "near k = (0.25, 0.25, 0)", "least_direct_gap_eV": 3.85, "least_direct_gap_at": "zone-boundary point k = (0.5, 0.5, 0)", "band_gap_with_spin_orbit_eV": 3.79}, "structure": {"cell": {"a": 9.388, "c": 11.453}, "sites": [["Ca", "18e", 0.3717, 0, 0.25], ["La", "6a", 0, 0, 0.25], ["Rh", "6b", 0, 0, 0], ["O", "36f", 0.0356, 0.1974, 0.3973]], "relaxed_in": "r²SCAN", "starting_structure": "a guess, made by putting other elements into a known structure and scaling its cell"}, "ground_state": {"method": "r²SCAN", "program": "dft", "energy_above_hull_meV_per_atom": 104, "band_gap_eV": 2.32, "magnetic_order": "none"}, "notes_on_the_results": {"notes": ["The gap with spin–orbit coupling is HSE06's, less the 0.01 eV that the coupling takes from the gap in r²SCAN on this structure."], "on_the_method": {"known_error": "In our tests on 13 compounds of Ru, Rh or Os without moments, to which it gave under 2.3 eV, HSE06's gap was always wider than the measured one, by 0.35 eV on average."}}, "run_times": {"this_property": ["HSE06 single point (22 atoms, 32 k-points): 19 s on 16 vCPUs (AMD EPYC).", "r²SCAN+SOC single point with band energies (22 atoms, 32 k-points, with a search for the band edges over many further k-points): 24 s on 16 vCPUs (AMD EPYC).", "Together these used 11 vCPU-minutes.", "Of these, the runs added for a study of the band edges with spin–orbit coupling (methods run: r²SCAN+SOC) used 6.4 vCPU-minutes.", "A calculation may also rest on runs that weren't added for it."]}}